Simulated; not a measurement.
{"formula": "PtAg2Au6", "space_group": "C2/m", "property": "optical response and colour of a metal", "method": {"name": "r²SCAN", "program": "dft", "known_error": "In our tests on 21 metals, its reflectance near 633 nm missed the measured one by 4 percentage points in the median, but by 19 to 28 in copper, TiN and AuAl₂, and in an earlier test by 38 in VN."}, "notes": ["The spectrum is that of independent particles, without local fields or spin–orbit coupling. The free electrons' damping isn't calculated, but taken as 0.1 eV. The transitions between bands are smeared by 0.1 eV, and their lifetimes, which would smooth peaks and dips, are left out.", "A reflectance is a flat surface's at normal incidence, and the colour is that of its mirror reflection in daylight. They and ε are means over polarisations. The film is free-standing and has that mean ε, and the sunlight is AM1.5G. The sphere is far smaller than the wavelength, and a value for a range is a mean over photon energy.", "r²SCAN puts the filled d bands of Ag and Au too high, so any transitions from them begin too low, in a true metal by some tenths of an eV.", "The lowest plasmon is taken as the first energy at which ε₁ rises through zero with an ε₂ under 2, or under 5 if that zero is sharp."], "values": {"unscreened_plasma_energy_of_free_electrons_eV": 7.08, "least_unscreened_plasma_energy_over_polarisations_eV": 6.73, "polarisation_of_plasmon_and_onset": "none, as they are those of the mean ε", "lowest_plasmon_eV": null, "interband_onset_eV": null, "reflectance_percent": {"450 nm": 52, "550 nm": 58, "633 nm": 64, "650 nm": 65}, "permittivity_at_633_nm": {"ε1": -8.5, "ε2": 11}, "interband_ε2": {"0.5 eV": 57, "0.75 eV": 28, "1 eV": 12, "1.25 eV": 9.5, "1.5 eV": 9.9, "2 eV": 10, "3 eV": 8.3, "5 eV": 4.9}, "plasmonic_quality_−ε1/ε2_at_633_nm": 0.76, "colour_CIELAB": {"L*": 81, "a*": 2, "b*": 6, "C*": 7}, "sunlight_absorbed_by_an_opaque_piece_percent": 28, "daylight_through_a_10_nm_film_percent": 36, "width_of_hyperbolic_range_eV": 0.0, "absorption_of_a_small_sphere_in_water_um2_per_um3": {"400 to 700 nm": 26, "700 to 1350 nm": 4.1}, "mean_interband_ε2_from_800_to_2500_nm": 20}, "structure": {"cell": {"a": 9.062, "b": 4.109, "c": 8.691, "beta": 107.44}, "sites": [["Pt", "2a", 0, 0, 0], ["Ag", "4i", 0.3321, 0, 0.4439], ["Au", "4i", 0.0016, 0, 0.6666], ["Au", "4i", 0.3314, 0, 0.1106], ["Au", "4i", 0.3378, 0, 0.7801]], "relaxed_in": "r²SCAN", "starting_structure": "a calculated one from the Alexandria database"}, "ground_state": {"method": "r²SCAN", "program": "dft", "energy_above_hull_meV_per_atom": 22, "magnetic_order": "none"}, "notes_on_the_results": {"notes": ["The free electrons' plasma energy is 7.08 eV (7.5 nearly perpendicular to the bc plane, 7.0 along b and 6.7 at 8° from c). The mean ε₁ first rises through zero at 5.63 eV, but with an ε₂ of 4.3 that is too damped to count as a plasmon. With such a loss a zero counts only if its width is under a fifth of its energy, and this one's width is more than that energy. The mean ε has no plasmon up to 24 eV.", "The mean ε₂ of the transitions between bands is already over 1 at 0.3 eV, the lowest energy that is looked at, so no onset is given.", "At 633 nm, depending on the polarisation, the reflectance runs from 62 to 67%, a contrast of 5 points.", "The absorption of a small sphere of it in water has no strong, clear peak between 0.5 and 5 eV, but rises to 79 μm² per μm³ by 5 eV. The sphere's plasmon needs ε₁ near −3.5 and a small ε₂.", "From 5.52 eV to 5.70 eV, ε₁ is negative for one polarisation and positive for another. But to count as hyperbolic it has to be larger in size than ε₂ in both, and no such range is 0.05 eV wide. Within that stretch it comes nearest at 5.61 eV, where ε is −0.09 + 4.2i at 7° from c and 0.09 + 4.4i nearly perpendicular to the bc plane."]}, "run_times": {"this_property": ["r²SCAN single point with independent-particle optics (9 atoms, 384 k-points, 192-point k-mesh for the optics, 139 bands, k·p interpolation between the k-points): 2.8 min on 4 vCPUs (AMD EPYC)."]}}